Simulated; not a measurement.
{"fragment": "C6H6", "formula": "C6H6", "covered_by": "O*, 20 in the cell, or 11.4 a nm²", "abbreviations": {"C6H6": "benzene, C6H6"}, "face": "Mo(110)", "about": "Part of a network of reactions for the thermal atomic layer deposition of Mo on itself. The slab was cut from the crystal at rev-vdW-DF2's lattice (a = 3.149 Å), and is 6.7 Å thick, with its lowest 50% of atoms held. In rev-vdW-DF2's tests of this slab with Cl, CO and an adatom, a finer k-mesh than the energies' moved an energy of adsorption by up to 0.03 eV (1.5%), a wider cell (where the site was the same) by 0.02 eV (0.8%), and more held layers by 0.02 eV (0.9%), where the percentages are of those energies' mean size. ", "method": "Plane-wave PAW DFT in our DFT code. rev-vdW-DF2 made the structures and vibrations, from starts that learned potentials proposed, and r²SCAN+rVV10, optB88-vdW and RPBE are single points on those structures. optB88-vdW is close kin to rev-vdW-DF2, so their agreement shows little. RPBE has no dispersion, so it binds large fragments too weakly, to the slab and to each other. A star marks what is adsorbed. Energies are electronic, with no zero-point energy unless they say so. PET-MAD ran with D3 dispersion. The slab is Mo100, with its lowest 50 atoms held, in a cell of 1.75 nm² by 25 Å, with a dipole correction. Its k-mesh is 2×2 shifted for structures and 3×3 for energies, which are extrapolated from a Gaussian smearing of 0.2 eV. Each energy had a search for lower electronic states. rev-vdW-DF2's also tested for a magnet, and the other methods have spin only where it found one. In a bond or a structure the slab's atoms are marked (s) and the layer's (l), and z is from the slab's highest atom under the layer alone. Atoms count as bonded within 1.22 times the sum of their covalent radii plus 0.1 Å, and hollows of different stacking aren't told apart. Wavenumbers are with the slab held still, so by the reduced mass the stretch of a bond to one of its atoms is too low, by up to about half where that atom is much the lighter. The layer is held still too, so the stretch of a heavy atom's bond to one of its light atoms can be several times too low. The layer's copies are spectators, and whatever the equation names is added to them. Every structure has that same count, which stay whole on the slab but are arranged anew, and its energy is taken against the layer alone, as its own search arranged it, which needn't be the lowest way. What is added can squeeze the spectators into the rest of a small cell, which can cost more than on a wide face at this coverage. Only a metal atom that is added, bare or in a complex, may bond to spectators, and not if one of its ligands is their like. Any other bond to one counts as another species, and so as another step. Whether such a layer would form, or last at a process's temperature, isn't tested here.", "the_layer_alone_in_rev-vdW-DF2": {"copies_by_their_bonds": {"O to 3 Mo": 16, "O to 4 Mo": 4}}, "known_errors": ["Against 9 binding energies of H, O and small molecules on Ru, Rh and Ir, derived from measurements, the mean absolute error was 0.33 eV (29% of the mean size) in rev-vdW-DF2, 0.49 (43%) in r²SCAN+rVV10, 0.33 (29%) in optB88-vdW and 0.29 (25%) in RPBE. In rev-vdW-DF2, all of them were too strong. RPBE's error is mostly that of NH₃ and two alkanes, which it binds too weakly or not at all. In rev-vdW-DF2, 7 differences between them of over 0.2 eV (0.61 on average) were 25% off, and 100% had the right sign. So rev-vdW-DF2 missed our pass mark (0.2 eV and 25%, with differences under 50% off and 85% right in sign). Trends between faces are barely tested. No measured case had a halogen, a precursor or a large ligand, or was on Mo or a compound.", "That check is of clean faces. Among spectators only two values were checked, water's binding among O on Ru and CO's barrier to burning among O on Rh (with 0.44 of a layer, against the measured 0.5), and the mean absolute error was 0.18 eV (20% of the mean size) in rev-vdW-DF2, 0.33 (37%) in r²SCAN+rVV10, 0.18 (21%) in optB88-vdW and 0.27 (30%) in RPBE. These are too few for a pass.", "A lower arrangement may exist. A fragment that is no step's reactant has seldom had such a start.", "Of 161 random states and tops on covered faces, a search twice as long from another seed found one lower by over 0.1 eV for 29 (18%), by 1.12 eV at most, and only a higher one for 25. It found one for 1 of the 2 that had none.", "In 14 random cases with no spin in the narrower cells, VASP's r²SCAN+rVV10 gave the saddles' heights over their two ends within 0.008 eV of this program's on average (1.0% of their mean size), and 0.04 eV at worst."], "search": "The learned potential PET-MAD relaxed 73 starts, and then 32 changes to the lowest. Some were set aside, as it broke up (1 start). Another learned potential relaxed the lowest again. DFT relaxed 4 of the proposed structures.", "reaction": "C6H6(g) → C6H6*", "its_energy_eV": {"covered": {"rev-vdW-DF2": -1.0, "r²SCAN+rVV10": -1.3, "optB88-vdW": -0.91, "RPBE": 1.09, "range": "2.39 eV, 222% of their mean size (0.39 eV without RPBE)", "signs": "differ, but only by RPBE's"}, "clean": {"rev-vdW-DF2": -2.52, "r²SCAN+rVV10": -2.8, "optB88-vdW": -2.33, "RPBE": -0.94}}, "rise_from_the_clean_face_eV": {"rev-vdW-DF2": 1.52, "r²SCAN+rVV10": 1.5, "optB88-vdW": 1.42, "RPBE": 2.03, "range": "0.61 eV, 38% of their mean size (0.10 eV without RPBE)", "signs": "agree"}, "in_rev-vdW-DF2": {"bonded": "C to 2 Mo; C to 1 Mo (×4)", "bonded_on_the_clean_face": "C to 2 Mo (×2); C to 1 Mo (×3); C to 3 Mo", "bonds_to_the_slab_Å": {"C1–Mo(s)": [2.51, 2.69], "C3–Mo(s)": [2.3], "C5–Mo(s)": [2.63], "C7–Mo(s)": [2.29], "C11–Mo(s)": [2.3]}, "own_bonds_Å": {"C1–C3": 1.47, "C3–C5": 1.42, "C5–C7": 1.43, "C7–C9": 1.44, "C1–C11": 1.44, "C9–C11": 1.42}, "bader_charge_e": -0.41, "bader_charges_e": {"C1": -0.21, "C3": -0.18, "C5": -0.12, "C7": -0.14, "C9": -0.13, "C11": -0.15}, "work_function_eV": {"the_layer_alone": 6.07, "with_it": 5.44}, "wavenumbers_cm-1": "101 148 158 201 226 243 432 457 551 564 624 745 763 819 875 894 918 935 954 969 1020 1098 1108 1126 1279 1331 1371 1385 1413 1449 3048 3056 3062 3082 3084 3097", "to_the_nearest_spectators_Å": ["H2–O(l) 2.34", "H10–O(l) 2.37", "H6–O(l) 2.38"], "structure_Å": "C1 0.00 0.00 2.02; H2 0.95 0.45 2.31; C3 -0.10 -1.46 2.16; H4 0.77 -2.00 2.55; C5 -1.39 -2.04 2.27; H6 -1.46 -3.08 2.58; C7 -2.57 -1.24 2.31; H8 -3.48 -1.66 2.74; C9 -2.44 0.19 2.22; H10 -3.30 0.79 2.50; C11 -1.16 0.82 2.21; H12 -1.06 1.85 2.55; Mo(s) -1.14 0.74 -0.09; Mo(s) 1.54 0.70 -0.08; Mo(s) -0.28 -1.83 -0.10; Mo(s) -3.06 -1.54 0.09; O(l) 2.83 -0.28 1.12; O(l) -3.50 2.70 1.11; O(l) -0.86 -4.90 1.16"}, "notes": ["Some of the clean face's values are from a cell of another width."], "run_times": ["a search for a fragment's layers with the learned potential PET-MAD (137 atoms): 3,365 s on 16 vCPUs (AMD EPYC).", "anneals by molecular dynamics, and relaxations with a learned potential, and not DFT (120 atoms): 127 s on one shared H100.", "relaxations with a learned potential, and not DFT, 2 runs (120 to 132 atoms): 2 s each on one shared H100.", "rev-vdW-DF2 relaxation of a slab in our DFT code, 8 runs (120 to 132 atoms): 97 to 802 s each on 16 vCPUs (AMD EPYC, Intel Xeon).", "rev-vdW-DF2 single point on a slab in our DFT code, with a search for lower electronic states, 3 runs (120 atoms): 42 to 709 s each on 16 vCPUs (AMD EPYC).", "a search for a fragment's poses with the learned potential PET-MAD (112 atoms): 486 s on 16 vCPUs (AMD EPYC).", "a search for a fragment's poses among spectators with the learned potential PET-MAD (132 atoms): 367 s on 16 vCPUs (AMD EPYC).", "r²SCAN+rVV10 single point on a slab in our DFT code, with a search for lower electronic states, 2 runs (120 to 132 atoms): 326 to 766 s each on 16 vCPUs (AMD EPYC, Intel Xeon).", "optB88-vdW single point on a slab in our DFT code, with a search for lower electronic states, 2 runs (120 to 132 atoms): 104 to 161 s each on 16 vCPUs (AMD EPYC, Intel Xeon).", "RPBE single point on a slab in our DFT code, with a search for lower electronic states, 2 runs (120 to 132 atoms): 87 to 114 s each on 16 vCPUs (AMD EPYC).", "a run of our DFT code that needed more memory (132 atoms): 505 s on 16 vCPUs (AMD EPYC).", "rev-vdW-DF2 single point on a slab in our DFT code, with a search for lower electronic states (132 atoms): 380 s on 32 vCPUs (Intel Xeon).", "rev-vdW-DF2 force constants of an adsorbate by finite differences in our DFT code, 2 runs (132 atoms): 1,551 to 2,204 s each on 16 vCPUs (AMD EPYC, Intel Xeon)."]}